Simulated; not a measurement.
{"formula": "VO2", "space_group": "C2/m", "property": "relaxed structure and formation energy", "method": {"name": "r²SCAN", "program": "dft", "known_error": "On oxides and halides in our tests, it missed measured formation enthalpies by 0.07 eV per atom and volumes by 1% on average. Its competing phases and elements may have used one too. Put on one zero, their energies agreed within 0.13 meV per atom in nine of ten, but about one magnetic run in fifty ended in another state."}, "notes": ["The hull is built from a list of measured and predicted phases of these elements, in the same method. Most of those were relaxed by a learned potential and then loosely by DFT, which in a few left the potential's cell as it was.", "In our tests the cohesive energies of 22 transition metals missed by 0.4 eV per atom on average, and a compound carries its elements' errors in proportion.", "The states at the Fermi level are averaged over about 0.1 eV.", "A label such as V1 counts that element's sites, in the structure's order.", "The formation energy is relative to bcc V and O₂ molecules.", "Without a U, r²SCAN can turn an insulating oxide or halide with moments into a metal.", "r²SCAN can give a metal moments that are too large, or that the real one lacks, and can choose the wrong order."], "values": {"formation_energy_eV_per_atom": -2.638, "energy_above_hull_meV_per_atom": 0, "cohesive_energy_eV_per_atom": 6.09, "band_gap_eV": 0.0, "states_at_fermi_level_per_eV_per_atom": 0.3, "unenhanced_sommerfeld_coefficient_mJ_per_K2_per_mol_of_atoms": 0.7, "density_g_per_cm3": 4.07, "volume_Å3_per_atom": 11.27, "magnetic_order": "ferromagnetic", "kind_of_order_is_decided_in_this_method": true, "net_moment_μB_per_formula_unit": 1.0, "dimensions_of_bonding": 3, "is_polar": false, "nearest_neighbours_Å": {"V–O": 1.64}, "neighbours": {"V1": "6 O at 1.87 to 2.08 Å [VO₆ octahedron, uneven bonds, angles 78 to 103°]", "V2": "6 O (1 at 1.64, 4 at 1.88 to 2.00 and 1 at 2.40 Å) [VO₆ octahedron, uneven bonds, angles 75 to 104°]", "O1": "3 V (1 at 1.87, 1 at 1.88 and 1 at 1.96 Å)", "O2": "2 V at 1.64 and 1.97 Å (167° apart)", "O3": "4 V (2 at 1.91, 1 at 2.08 and 1 at 2.40 Å)", "O4": "3 V (2 at 1.87 and 1 at 2.00 Å)"}, "shortest_distances_of_other_pairs_Å": {"V–V": 2.91}, "lowest_mixture_of_other_formulas": [{"formula": "V9O17", "space_group": "P-1", "share_of_atoms": 0.578, "formation_energy_eV_per_atom": -2.653}, {"formula": "V6O13", "space_group": "C2/m", "share_of_atoms": 0.422, "formation_energy_eV_per_atom": -2.591, "structure_is_from": "the Materials Project"}], "energy_above_that_mixture_meV_per_atom": -12}, "measured": ["Measured at an unlisted temperature: a = 12.030 Å, b = 3.693 Å, c = 6.420 Å and β = 106.10° (Théobald et al., Journal of Solid State Chemistry 17, 431, 1976; COD 1530870). The relaxed volume is 1.3% smaller. In the measured cell, the relaxed fractional coordinates put every atom within 0.21 Å of its measured place.", "Measured: band gap 0.6 eV (give or take 0.1, in a phase that strain holds, at an unstated temperature, by infrared spectroscopy and ellipsometry, on a twinned crystal).", "Measured on VO2 (P21/c): cohesive energy 5.96 eV per atom (heats of formation).", "Measured on V2O4 (monoclinic, P21/c): cohesive energy 5.9241 eV per atom (0 K).", "Measured: density 4.05 g/cm³ (VO2(B)).", "Measured on VO2 (alpha, monoclinic, P21/c): formation enthalpy -717.6 kJ/mol (298 K).", "Measured on V2O4 (alpha, P21/c): formation enthalpy -1427.2 kJ/mol (298 K).", "Measured: volume 11.42 Å³/atom (diffraction)."], "structure": {"cell": {"a": 11.998, "b": 3.655, "c": 6.439, "beta": 106.64}, "sites": [["V", "4i", 0.1012, 0, 0.1896], ["V", "4i", 0.1927, 0, 0.7706], ["O", "4i", 0.0607, 0, 0.8715], ["O", "4i", 0.1346, 0, 0.5068], ["O", "4i", 0.2693, 0, 0.1582], ["O", "4i", 0.3624, 0, 0.7905]], "relaxed_in": "r²SCAN", "before_relaxation": {"source": "a measured one from the Crystallography Open Database", "space_group": "C2/m", "cell": {"a": 12.03, "b": 3.693, "c": 6.42, "beta": 106.1}, "sites": [["V", "4i", 0.098, 0, 0.2], ["V", "4i", 0.195, 0, 0.775], ["O", "4i", 0.066, 0, 0.905], ["O", "4i", 0.137, 0, 0.509], ["O", "4i", 0.262, 0, 0.127], ["O", "4i", 0.358, 0, 0.771]]}}, "notes_on_the_results": {"notes": ["DFT reaches this structure both by itself and after a learned potential has taken the relaxation's first steps. No distortion of lower symmetry was looked for, except any that an order of spins or orbitals brings, so the crystal may be unstable against one.", "Another structure of this formula, one from the Materials Project in space group P4_2/mnm, lies 14 meV per atom above the crystal.", "The relaxed crystal is itself among the listed phases, one from our own calculations.", "Its electrons could fill whole bands, but these overlap the next by at least 0.75 eV."]}, "run_times": {"relaxation_and_ground_state": ["r²SCAN single point, 21 runs: from 6 s (12 atoms, 72 k-points, spin-polarised) to 89 s (12 atoms, 784 k-points, spin-polarised) on 4 vCPUs, summing to 7.2 min.", "r²SCAN single point, 7 runs (spin-polarised, light settings): from 6 s (24 atoms, 100 k-points) to 20 s (24 atoms, 120 k-points) on 16 vCPUs, summing to 68 s.", "r²SCAN single point, 8 runs (spin-polarised): from 3 s (24 atoms, 120 k-points, light settings) to 3 s (24 atoms, 392 k-points) on one H100 GPU, summing to 24 s.", "r²SCAN relaxation, 2 runs (spin-polarised): 4 s (24 atoms, 150 k-points, 7 steps) and 4 s (12 atoms, 288 k-points, 10 steps) on one H100 GPU.", "r²SCAN relaxation (12 atoms, 120 k-points, spin-polarised, 8 steps): 24 s on 4 vCPUs (Intel Xeon 6975P-C).", "r²SCAN relaxation, 2 runs (24 atoms, 144 k-points, spin-polarised): 20 s (8 steps) and 34 s (7 steps) on 16 vCPUs (AMD EPYC).", "r²SCAN single point with band energies, 2 runs (12 atoms, 784 k-points, spin-polarised): 13 s (bands at 42 k-points) and 20 s (bands at 463 k-points) on 16 vCPUs (AMD EPYC).", "Together these used 72 vCPU-minutes and 33 s of an H100."]}}